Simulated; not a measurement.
{"formula": "Fe5Co4", "space_group": "I4/mmm", "property": "magnetocrystalline anisotropy and orbital moments", "method": {"name": "r²SCAN with spin–orbit coupling, in the projected form, by second variation, summed by tetrahedra, without the spins' canting", "program": "dft", "known_error": "On 20 ferromagnetic metals in our tests, given their measured structures and orders, it had the measured easy direction for 16 and the anisotropy constant within a factor of two for 10, but another order can reverse its sign. r²SCAN has no unique form for spins that can tilt. On 60 random magnets with small cells, in the DFT code but with smearing, older PAW data and coarser k-meshes, the spin–orbit part in its multicollinear form, which we trust less, differed from the projected form's by a median of 21%, and had the other sign for 6."}, "notes": ["The anisotropy field is 2K/M, the magnetic hardness is √(K/μ₀M²), and the bound on the energy product is for a coercivity as large as that field.", "The anisotropy is for 0 K, and includes the dipolar energy. We haven't tested the orbital moments against measurements.", "An element's sites are numbered as they come in the structure.", "The remaining notes are on the crystal's structure and ground state.", "r²SCAN puts the magnetic metals Cr, Fe and Co too low in energy beside many of their compounds, so one that has been made can seem unstable, most of all where that element is among its competing phases.", "r²SCAN can give a metal moments that are too large, or that the real one lacks, and can choose the wrong order."], "structure": {"cell": {"a": 8.523, "c": 2.825}, "sites": [["Fe", "2a", 0, 0, 0], ["Fe", "8i", 0.3302, 0, 0], ["Co", "8h", 0.3333, 0.3333, 0]], "relaxed_in": "r²SCAN", "starting_structure": "a calculated one from the Alexandria database"}, "values": {"anisotropy_constant_MJ_per_m3": 0.41, "anisotropy_energy_meV_per_magnetic_atom": 0.029, "easy_axis": "c", "direction_is_clear_of_the_k_point_error": true, "anisotropy_field_T": 0.42, "magnetic_hardness_parameter": 0.29, "bound_on_the_energy_product_kJ_per_m3": 670, "spin_magnetisation_T": 2.42, "orbital_moments_μB": {"spins along c": {"Fe1": 0.053, "Fe2": 0.054, "Co": 0.072}, "spins along a": {"Fe1": 0.054, "Fe2": 0.053, "Co": 0.07}}}, "ground_state": {"method": "r²SCAN", "program": "dft", "energy_above_hull_meV_per_atom": 53, "magnetic_order": "ferromagnetic"}, "notes_on_the_results": {"notes": ["Spin–orbit coupling is added to the collinear state by second variation. In r²SCAN the spin moments within atomic spheres are Fe1 3.01, Fe2 2.89, Co 1.97 μB. The magnetic atoms are taken to be those of Fe1, Fe2 and Co.", "The easy axis is c. Spins at right angles to it, along a, cost 0.0289 meV per magnetic atom more, so K = 0.41 MJ/m³, to within about 0.03 from the k-points and how they are summed.", "In meV per magnetic atom, the energy along a less that along c is made of +0.0238 from spin–orbit coupling in second variation with smearing, +0.0043 from removing the smearing and +0.0008 from the dipolar fields between the atoms (without a sample's shape). Half the change in each element's spin–orbit energy is Fe +0.0137, Co +0.0099. That splits what two elements cause together equally between them, and would add up to the first part if second order were exact.", "Orbital moments are means over a site's atoms, projected on orthogonalised (Löwdin) atomic orbitals, in second variation, and positive where parallel to the atom's spin.", "The dipolar part is summed over the spin density of the run without spin–orbit coupling. It leaves out each atom's field on itself, taking an atom to be all the points that lie nearest to it.", "In its projected form, r²SCAN sees the spin density only along the direction that is being tested, so a tilt of the spins away from that direction has no exchange field. Symmetry lets the spins cant when they lie along some of these directions. The projected form leaves out the energy of that canting, which can exceed the whole anisotropy, and reverse its sign.", "The finest k-mesh has 3,000 points. The directions' energies are summed on it by tetrahedra, which have no smearing but converge more slowly with the k-mesh. The density, the spin and orbital moments and the elements' shares have a Gaussian smearing of 0.1 eV. The PAW data and the cutoff, of 561 eV, are the defaults of the DFT code."]}, "run_times": {"this_property": ["r²SCAN single point (9 atoms, 375 k-points, spin-polarised): 29 s on 4 vCPUs (Intel Xeon).", "NumPy and SciPy, dipolar sum over the spin density: 7 s on 4 vCPUs (Intel Xeon).", "r²SCAN single point with force-theorem magnetic anisotropy, continued from the converged state (9 atoms, 375 k-points, 3,000-point k-mesh for the non-self-consistent bands, spin-polarised): 5.6 min on 4 vCPUs (Intel Xeon).", "Together these used 25 vCPU-minutes."]}}